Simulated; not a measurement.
{"material": "amorphous Si₈₈Ca₁₂ oxynitride with 59% N", "family": "silicate glasses and oxynitrides", "design": {"base": "Si", "second": "Ca", "second_percent": 12, "third": null, "third_percent": 0, "fourth": null, "fourth_percent": 0, "nitrogen": 59}, "nominal_atomic_percent": {"Ca": 4.89, "N": 34.94, "O": 24.28, "Si": 35.89}, "method": "One cell of this glass, which learned potentials quenched from the melt and DFT then relaxed. One cell's values scatter about the glass's. Springs kept the hot anions from pairing. So fast a quench leaves more disorder than a real glass has, and the composition may really crystallise or unmix. VASP then calculated the cells in r²SCAN+rVV10 at one k-point, without spin. A cell counts as relaxed if no force is over 0.15 eV/Å. A learned potential proposes how the ions follow a strain or a field, and directions in which it slides are pinned. That can leave one cell's modulus a fifth too high. The moduli are Voigt's averages, an upper bound. Neighbours are counted within 1.32 times the cation's usual distance to its three nearest anions, and their means are over the cations. The mean bond length averages each kind of bond's median. The formation energy is from the elements' crystals and molecules, whose runs had their own cutoff and k-meshes, with no correction. The electrons' responses are plain r²SCAN's. The spectrum is of independent electrons on a finer mesh, with the empty bands raised by HSE06's shift. Tauc's line is fitted where α is 30,000 to 200,000 per cm, and no gap is given where it ends well below the cells' lowest transitions. The index is at 633 nm, from ε∞ in a finite field, with that spectrum's dispersion.", "check_against_measurements": {"summary": "Against measurements on dense films and bulk glasses of oxides and oxynitrides, this method's mean error, and its root-mean-square error in a change, were: density 1% low and 5% (45 cases); Young's modulus 18% low and 21% (29 cases); index 1% high and 3% (34 cases); dielectric constant κ 3% low and 37% (76 cases); Tauc gap 13% low and 23% (31 cases, and 1 with no value). Over amorphous materials of all sorts, they were 1% high and 2% for 50 bond lengths, and 1% high and 13% for 53 coordination numbers. No formation energy or thermal conductivity was compared.", "properties": {"density": {"bar": "met", "least_change_taken_as_resolved": "12%"}, "Young's modulus": {"bar": "missed, with an error in a change of 21% (23% among films), against a bar of 11% and 64% for predicting no change", "least_change_taken_as_resolved": "26%"}, "refractive index": {"bar": "missed, with an error in a change of 4.1% among films, against a bar of 3.5% and 19% for predicting no change", "least_change_taken_as_resolved": "7%"}, "dielectric constant κ": {"bar": "missed, with an error in a change of 37% (45% among films), against a bar of 15% and 90% for predicting no change", "least_change_taken_as_resolved": "45%"}, "Tauc gap": {"bar": "missed, with an error in a change of 23%, against a bar of 9% and 39% for predicting no change", "least_change_taken_as_resolved": "26%"}, "mean bond length": {"bar": "missed, with an error in a change of 2.7% among films, against a bar of 2% and 22% for predicting no change", "least_change_taken_as_resolved": "4%"}, "mean coordination number": {"bar": "missed, with an error in a change of 13% (15% among films), against a bar of 10% and 69% for predicting no change", "least_change_taken_as_resolved": "17%"}}}, "atoms_in_the_cell": {"Ca": 5, "N": 36, "O": 25, "Si": 37}, "density_g_per_cm3": 2.695, "youngs_modulus_gpa": 132.818, "mean_coordination": 4.167, "mean_bond_length_angstrom": 1.839, "formation_energy_ev_per_atom": -1.824, "bulk_modulus_gpa": 84.365, "shear_modulus_gpa": 53.659, "failures": [], "structure_from_the_learned_potential": {"cubic_cell_side_angstrom": 10.997, "positions_angstrom": {"Ca": [[7.822, 8.051, 0.103], [9.422, 6.364, 7.496], [10.599, 10.768, 1.331], [5.88, 4.421, 2.611], [2.042, 9.47, 7.585]], "N": [[6.324, 6.287, 9.374], [3.995, 3.273, 4.079], [8.874, 1.529, 4.354], [2.104, 8.39, 9.95], [3.932, 10.027, 0.65], [5.998, 10.161, 6.844], [2.116, 2.817, 2.544], [7.758, 2.953, 2.017], [2.801, 5.72, 8.858], [1.221, 0.527, 8.57], [8.53, 9.901, 5.732], [0.925, 1.334, 0.261], [7.431, 1.631, 6.671], [3.823, 4.915, 1.888], [0.245, 0.421, 3.465], [5.7, 1.644, 0.235], [10.658, 5.764, 5.724], [4.813, 3.638, 9.191], [5.464, 9.482, 2.689], [3.883, 7.112, 0.147], [2.492, 9.723, 3.365], [9.667, 10.982, 9.42], [4.909, 8.83, 9.132], [10.102, 0.541, 6.704], [10.404, 2.644, 2.269], [1.933, 5.235, 4.084], [7.579, 3.875, 8.503], [3.992, 0.827, 2.397], [10.096, 8.491, 10.515], [0.871, 6.366, 10.857], [3.44, 1.374, 10.334], [10.323, 8.733, 7.645], [5.338, 0.862, 8.501], [8.267, 2.021, 10.382], [8.038, 10.499, 0.814], [0.877, 9.793, 5.659]], "O": [[0.895, 3.942, 0.471], [2.552, 0.958, 4.707], [7.193, 10.226, 9.451], [5.653, 6.78, 2.514], [7.056, 7.899, 7.378], [7.671, 8.592, 2.495], [9.822, 4.614, 9.789], [8.715, 4.108, 6.194], [4.842, 1.579, 5.915], [9.064, 4.564, 3.707], [6.522, 8.098, 4.865], [0.791, 7.588, 3.997], [3.36, 4.415, 6.956], [3.11, 7.465, 2.614], [2.101, 6.865, 6.313], [6.475, 2.804, 4.189], [0.866, 8.601, 1.531], [6.902, 0.488, 3.041], [2.073, 3.035, 9.045], [9.631, 5.111, 1.223], [10.89, 3.049, 4.909], [4.577, 6.909, 7.179], [5.987, 3.934, 6.298], [10.085, 2.499, 8.434], [6.72, 4.17, 0.02]], "Si": [[1.753, 8.266, 2.926], [7.556, 1.903, 3.402], [10.097, 9.393, 9.124], [4.064, 6.517, 1.742], [6.276, 4.618, 9.459], [7.088, 9.037, 6.125], [10.503, 1.856, 3.823], [10.822, 5.026, 0.065], [9.277, 3.88, 2.252], [5.177, 2.989, 5.205], [3.139, 1.855, 3.478], [3.883, 10.106, 2.444], [6.255, 8.125, 3.268], [5.905, 0.878, 6.886], [8.66, 0.7, 5.858], [9.962, 4.381, 5.115], [4.205, 0.784, 0.71], [4.871, 1.988, 9.689], [3.22, 4.059, 8.595], [10.629, 0.963, 8.249], [5.799, 10.205, 8.599], [3.778, 8.75, 10.535], [10.322, 9.847, 6.294], [2.833, 4.299, 3.142], [8.971, 3.232, 9.322], [7.084, 2.612, 0.465], [2.468, 6.636, 10.198], [1.465, 10.736, 4.388], [1.816, 1.517, 9.826], [7.041, 10.167, 2.13], [3.181, 6.041, 7.183], [8.223, 0.267, 10.304], [0.655, 8.051, 10.988], [0.911, 2.581, 1.379], [7.438, 3.378, 6.864], [5.699, 7.367, 8.287], [1.112, 6.281, 4.996]]}}, "structure_relaxed_by_dft": {"cubic_cell_side_angstrom": 10.971, "positions_angstrom": {"Ca": [[7.79, 8.05, 0.102], [9.388, 6.325, 7.511], [10.576, 10.737, 1.334], [5.813, 4.369, 2.585], [2.028, 9.412, 7.554]], "N": [[6.335, 6.289, 9.372], [3.98, 3.286, 4.062], [8.858, 1.538, 4.355], [2.092, 8.373, 9.925], [3.934, 9.997, 0.664], [5.985, 10.14, 6.82], [2.1, 2.808, 2.537], [7.733, 2.951, 2.024], [2.773, 5.696, 8.823], [1.221, 0.485, 8.551], [8.506, 9.873, 5.705], [0.909, 1.321, 0.253], [7.408, 1.634, 6.654], [3.778, 4.898, 1.855], [0.266, 0.432, 3.449], [5.687, 1.653, 0.245], [10.63, 5.774, 5.727], [4.799, 3.641, 9.168], [5.47, 9.445, 2.693], [3.884, 7.093, 0.13], [2.498, 9.695, 3.381], [9.65, 10.961, 9.393], [4.895, 8.807, 9.109], [10.083, 0.53, 6.686], [10.367, 2.637, 2.255], [1.929, 5.24, 4.084], [7.56, 3.875, 8.479], [3.989, 0.823, 2.404], [10.069, 8.478, 10.497], [0.863, 6.354, 10.839], [3.43, 1.366, 10.324], [10.299, 8.697, 7.625], [5.332, 0.862, 8.491], [8.26, 2.026, 10.359], [8.022, 10.475, 0.818], [0.874, 9.762, 5.646]], "O": [[0.88, 3.922, 0.455], [2.551, 0.963, 4.709], [7.184, 10.182, 9.437], [5.652, 6.735, 2.489], [7.046, 7.888, 7.37], [7.673, 8.555, 2.495], [9.802, 4.624, 9.739], [8.695, 4.111, 6.175], [4.808, 1.593, 5.923], [9.06, 4.581, 3.695], [6.5, 8.048, 4.858], [0.772, 7.582, 3.979], [3.348, 4.399, 6.916], [3.136, 7.467, 2.601], [2.102, 6.874, 6.294], [6.445, 2.793, 4.192], [0.883, 8.59, 1.53], [6.891, 0.488, 3.048], [2.075, 2.992, 8.989], [9.587, 5.102, 1.199], [10.873, 3.053, 4.901], [4.577, 6.88, 7.163], [5.966, 3.947, 6.289], [10.066, 2.497, 8.403], [6.711, 4.167, 0.023]], "Si": [[1.764, 8.246, 2.925], [7.539, 1.907, 3.408], [10.072, 9.369, 9.098], [4.056, 6.495, 1.718], [6.265, 4.62, 9.438], [7.07, 9.008, 6.103], [10.485, 1.859, 3.816], [10.79, 5.018, 0.055], [9.246, 3.882, 2.245], [5.145, 3.002, 5.207], [3.13, 1.858, 3.475], [3.887, 10.071, 2.458], [6.251, 8.076, 3.256], [5.883, 0.88, 6.872], [8.64, 0.7, 5.846], [9.949, 4.389, 5.106], [4.204, 0.779, 0.719], [4.856, 1.992, 9.674], [3.206, 4.038, 8.556], [10.614, 0.96, 8.222], [5.789, 10.177, 8.577], [3.765, 8.734, 10.509], [10.29, 9.808, 6.272], [2.801, 4.299, 3.126], [8.953, 3.232, 9.29], [7.078, 2.609, 0.47], [2.46, 6.613, 10.174], [1.467, 10.715, 4.387], [1.813, 1.488, 9.798], [7.04, 10.139, 2.141], [3.174, 6.027, 7.155], [8.212, 0.269, 10.279], [0.654, 8.038, 10.965], [0.899, 2.565, 1.371], [7.419, 3.38, 6.844], [5.692, 7.354, 8.275], [1.102, 6.285, 4.988]]}}, "run_times": ["melt and quench on the learned potential PET-MAD-S 1.6 (with VASP's single points, to correct its pressure), 6 runs (98 to 103 atoms): 3,725 to 4,752 s each on 4 vCPUs (Intel Xeon).", "r²SCAN+rVV10 relaxation in VASP, 6 runs (98 to 103 atoms): 321 to 1,601 s each on 16 vCPUs (AMD EPYC, Intel Xeon).", "r²SCAN response to a field in VASP, 4 runs (98 to 103 atoms): 726 to 1,509 s each on 16 vCPUs (AMD EPYC, Intel Xeon).", "r²SCAN+rVV10 force constants in VASP, 4 runs (98 to 103 atoms): 583 to 774 s each on 16 vCPUs (AMD EPYC, Intel Xeon).", "r²SCAN+rVV10 elastic constants in VASP, 6 runs (98 to 103 atoms): 575 to 914 s each on 16 vCPUs (AMD EPYC, Intel Xeon).", "HSE06 levels in VASP, 4 runs (98 to 103 atoms): 116 to 191 s each on 16 vCPUs (AMD EPYC).", "r²SCAN optical spectrum in VASP, 4 runs (98 to 103 atoms): 421 to 649 s each on 16 vCPUs (AMD EPYC, Intel Xeon)."]}